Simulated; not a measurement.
{"conductor": "Al3Hf (D022)", "space_group": "I4/mmm (139)", "shape": "a free-standing (101) film with both faces ending in Al that, as cut, lies 0.90 Å above the next layer, of Al", "atoms_in_the_bare_cut's_repeat": "Al7Hf2", "nominal_thickness_nm_at_r²SCAN's_lattice": 0.81, "series": ["The (101) films of Al3Hf (D022) with both faces ending in Al that, as cut, lies 0.90 Å above the next layer, of Al"], "about": "The ballistic conductance counts the channels that are open along the current, with the atoms at rest. It's the most that this perfect periodic structure could pass, with ideal contacts, and isn't a resistivity: a real line conducts far less once it's longer than a mean free path, and roughness can scatter its surface's states most.", "method": "Plane-wave PAW DFT in VASP, in r²SCAN, PBEsol, RPBE and PBEsol+SOC, at 450 eV, with the datasets Al and Hf_pv, about 15 Å of vacuum and no dipole correction. The structure is r²SCAN's, and in PBEsol and RPBE it's scaled evenly to that method's own bulk volume, without being relaxed again. PBEsol+SOC adds spin–orbit coupling to PBEsol's converged potential, without further self-consistency. The self-consistent run, which gives the work function, has a Gaussian smearing of 0.06 eV, and k-points that span 60 Å or more. In its fixed potential we took the bands and their slopes at 321 k-points in r²SCAN, on a mesh that is 2 times as fine near the Fermi level. Our own script then continued each level linearly across its cell of that mesh, found the chemical potential at 300 K, and averaged the number of open channels over the electrons' energies. The bulk's values are calculated likewise, along the same direction. The nominal thickness is that of a layer that holds the conductor's atoms at the bulk's mean volume for an atom. The excess energy is at 0 K, over as much of the bulk crystal as its atoms make, with the rest as Al metal. That is a lower bound, as the conductor may form a richer compound before it can stand beside that element. 1 fΩ m² is 10⁻¹⁵ Ω m², and one quantum is 77.5 µS.", "structure_found_by": "It's a flat cut through the crystal. It keeps r²SCAN's bulk lattice along its plane, in the shortest repeat. PBEsol relaxed all its atoms, both as cut and from a shaken start with no symmetry. The shaken one ended no lower, to within 5 meV, so r²SCAN then relaxed the other. Longer repeats and other packings weren't searched, so it needn't be the lowest form, and a real film might reconstruct or break up. r²SCAN's relaxation has 0.1 eV of smearing, and k-points that span 40 Å or more. With those it also tried a start with parallel moments and one with mixed signs. No moment of 0.1 μB stayed that lowers the cell by 3 meV, so the final runs start with no spin.", "tests": "Our sums gave free electrons' exact conductance within 1% in one, two and three dimensions, but they can miscount at a node or a small gap, usually upwards, unless the mesh there is very fine. Several metals' bulk conductances are within about 1% of those that a second code, our DFT code, gave by another method, and CoSi's and CuAl2's within 3%. A finer mesh moved most tested bulks' by at most about 1%. In seven films, of Cu, Ru, Mo, NiAl, MoP, CoSi and NbAs, a cutoff of 600 eV, 5 Å more vacuum, denser k-points or a finer mesh for the bands moved r²SCAN's conductance by at most 1.1%, its excess energy by 0.4% and its work function by 0.03 eV (0.7%). ", "lab_check": "The conductance hasn't been checked against measurements. The work functions missed our check, on 24 clean faces of ten elements, in films of 1.5 nm or more, against Derry, Kern and Worth's recommended values (as arXiv:1902.07811 quotes them). On average r²SCAN's were 0.28 eV (5.9%) off, PBEsol's 0.20 eV (4.2%) and RPBE's 0.41 eV (8.7%), mostly too low, where our mark was 5%. Their changes between faces were 38 to 43% off, against a mark of 35%, though about 89% had the right sign.", "doubts": ["Some of these results are doubtful; see the notes after them."], "results": {"r²SCAN": {"ballistic_conductance_along": {"[010]": {"in_quanta_of_2e2_over_h_per_nm_of_width": 3.52, "per_area_of_the_cross_section_per_fOhm_m2": 0.338, "the_bulk's_per_fOhm_m2": 0.521, "over_the_bulk's": 0.648, "quanta_with_the_chemical_potential_shifted_by_eV": {"-0.2": 4.89, "-0.1": 3.93, "+0.1": 3.52, "+0.2": 3.45}, "conductivity_over_the_bulk's_if_all_states_had_one_lifetime": 0.557}, "[1-1-1]": {"in_quanta_of_2e2_over_h_per_nm_of_width": 3.0, "per_area_of_the_cross_section_per_fOhm_m2": 0.288, "the_bulk's_per_fOhm_m2": 0.485, "over_the_bulk's": 0.595, "quanta_with_the_chemical_potential_shifted_by_eV": {"-0.2": 4.4, "-0.1": 3.51, "+0.1": 3.21, "+0.2": 3.25}, "conductivity_over_the_bulk's_if_all_states_had_one_lifetime": 0.468}}, "density_of_states_at_the_chemical_potential_per_eV_and_atom_of_the_conductor": 0.205, "the_bulk's_density_of_states": 0.289, "work_function_eV": 4.12, "excess_energy_eV_per_atom": 0.403, "excess_energy_per_nominal_surface_J_m2": 1.53}, "PBEsol": {"lengths_scaled_by": 0.999, "ballistic_conductance_along": {"[010]": {"in_quanta_of_2e2_over_h_per_nm_of_width": 3.58, "per_area_of_the_cross_section_per_fOhm_m2": 0.344, "the_bulk's_per_fOhm_m2": 0.521, "over_the_bulk's": 0.661, "quanta_with_the_chemical_potential_shifted_by_eV": {"-0.2": 5.13, "-0.1": 3.97, "+0.1": 3.6, "+0.2": 4.13}, "conductivity_over_the_bulk's_if_all_states_had_one_lifetime": 0.563}, "[1-1-1]": {"in_quanta_of_2e2_over_h_per_nm_of_width": 3.12, "per_area_of_the_cross_section_per_fOhm_m2": 0.3, "the_bulk's_per_fOhm_m2": 0.485, "over_the_bulk's": 0.619, "quanta_with_the_chemical_potential_shifted_by_eV": {"-0.2": 4.51, "-0.1": 3.8, "+0.1": 3.43, "+0.2": 3.83}, "conductivity_over_the_bulk's_if_all_states_had_one_lifetime": 0.478}}, "density_of_states_at_the_chemical_potential_per_eV_and_atom_of_the_conductor": 0.235, "the_bulk's_density_of_states": 0.31, "work_function_eV": 4.11, "excess_energy_eV_per_atom": 0.424, "excess_energy_per_nominal_surface_J_m2": 1.61}, "RPBE": {"lengths_scaled_by": 1.0134, "ballistic_conductance_along": {"[010]": {"in_quanta_of_2e2_over_h_per_nm_of_width": 3.41, "per_area_of_the_cross_section_per_fOhm_m2": 0.323, "the_bulk's_per_fOhm_m2": 0.51, "over_the_bulk's": 0.633, "quanta_with_the_chemical_potential_shifted_by_eV": {"-0.2": 4.98, "-0.1": 3.76, "+0.1": 3.52, "+0.2": 4.58}, "conductivity_over_the_bulk's_if_all_states_had_one_lifetime": 0.549}, "[1-1-1]": {"in_quanta_of_2e2_over_h_per_nm_of_width": 2.93, "per_area_of_the_cross_section_per_fOhm_m2": 0.278, "the_bulk's_per_fOhm_m2": 0.474, "over_the_bulk's": 0.587, "quanta_with_the_chemical_potential_shifted_by_eV": {"-0.2": 4.47, "-0.1": 3.49, "+0.1": 3.24, "+0.2": 4.28}, "conductivity_over_the_bulk's_if_all_states_had_one_lifetime": 0.463}}, "density_of_states_at_the_chemical_potential_per_eV_and_atom_of_the_conductor": 0.22, "the_bulk's_density_of_states": 0.316, "work_function_eV": 4.0, "excess_energy_eV_per_atom": 0.356, "excess_energy_per_nominal_surface_J_m2": 1.32}, "PBEsol+SOC": {"lengths_scaled_by": 0.999, "ballistic_conductance_along": {"[010]": {"in_quanta_of_2e2_over_h_per_nm_of_width": 3.58, "per_area_of_the_cross_section_per_fOhm_m2": 0.344, "the_bulk's_per_fOhm_m2": 0.514, "over_the_bulk's": 0.67, "quanta_with_the_chemical_potential_shifted_by_eV": {"-0.2": 5.17, "-0.1": 4.01, "+0.1": 3.55, "+0.2": 3.93}, "conductivity_over_the_bulk's_if_all_states_had_one_lifetime": 0.563}, "[1-1-1]": {"in_quanta_of_2e2_over_h_per_nm_of_width": 3.12, "per_area_of_the_cross_section_per_fOhm_m2": 0.3, "the_bulk's_per_fOhm_m2": 0.48, "over_the_bulk's": 0.626, "quanta_with_the_chemical_potential_shifted_by_eV": {"-0.2": 4.52, "-0.1": 3.83, "+0.1": 3.39, "+0.2": 3.59}, "conductivity_over_the_bulk's_if_all_states_had_one_lifetime": 0.472}}, "density_of_states_at_the_chemical_potential_per_eV_and_atom_of_the_conductor": 0.245, "the_bulk's_density_of_states": 0.309}}, "agreement_on_the_conductance_per_area": {"[010]": {"range_across_methods_as_percent_of_their_mean": 6, "it_is": "below the bulk's in every method"}, "[1-1-1]": {"range_across_methods_as_percent_of_their_mean": 8, "it_is": "below the bulk's in every method"}}, "inside_the_film": {"about": "In r²SCAN. The shares of the conductance along [010] weigh each state by its projections on the atoms' spheres, which favour d orbitals.", "layers": 9, "spacings_of_the_top_layers_in_the_bulk_and_here_A": [[0.896, 0.789], [0.896, 0.759], [0.896, 1.043]], "percent_of_the_conductance_by_layer_from_the_top": [["Al", 5.5], ["Al", 3.2], ["Hf", 36.4], ["Al", 2.8], ["Al", 4.3], ["Al", 2.8], ["Hf", 36.4], ["Al", 3.2], ["Al", 5.5]]}, "structure_in_r²SCAN": {"repeat_A": [[3.919, 0.0, 0.0], [1.9595, 4.839, 0.0]], "currents'_directions": {"[010]": [1.0, 0.0, 0.0], "[1-1-1]": [0.375, 0.927, 0.0]}, "atoms_A": [["Al", 3.919, 7.886, 7.686], ["Al", 3.919, 4.5, 8.475], ["Hf", 1.959, 6.438, 9.234], ["Al", 3.919, 8.451, 10.277], ["Al", 3.919, 5.632, 11.1], ["Al", 1.959, 7.652, 11.923], ["Hf", 1.959, 4.827, 12.966], ["Al", 3.919, 6.765, 13.725], ["Al", 0.0, 3.379, 14.514]]}, "notes_on_the_results": {"doubts": ["An atom moved by 0.7 Å from the ideal cut, so this has partly rebuilt itself, and may no longer have the named faces or the crystal's packing."]}, "run_times": ["r²SCAN relaxation of a bulk crystal, in VASP, 4 runs (1 to 4 atoms): 12 to 136 s each on 16 vCPUs (AMD EPYC).", "r²SCAN bands of a bulk crystal, in VASP (4 atoms): 878 s on 32 vCPUs (AMD EPYC).", "PBEsol relaxation of a bulk crystal, in VASP, 4 runs (1 to 4 atoms): 6 to 42 s each on 16 vCPUs (AMD EPYC, Intel Xeon).", "PBEsol bands of a bulk crystal, in VASP (4 atoms): 510 s on 32 vCPUs (AMD EPYC).", "RPBE relaxation of a bulk crystal, in VASP, 4 runs (1 to 4 atoms): 6 to 39 s each on 16 vCPUs (AMD EPYC, Intel Xeon).", "RPBE bands of a bulk crystal, in VASP (4 atoms): 536 s on 32 vCPUs (AMD EPYC).", "PBEsol bands with spin–orbit coupling of a bulk crystal, in VASP (4 atoms): 1,892 s on 32 vCPUs (AMD EPYC).", "PBEsol relaxation of a film, in VASP, 2 runs (9 atoms): 210 to 537 s each on 16 vCPUs (AMD EPYC, Intel Xeon).", "r²SCAN relaxation of a film, in VASP (9 atoms): 687 s on 16 vCPUs (AMD EPYC).", "r²SCAN single point of a film, in VASP, 2 runs (9 atoms): 408 to 467 s each on 16 vCPUs (AMD EPYC).", "r²SCAN bands of a film, in VASP (9 atoms): 1,708 s on 16 vCPUs (AMD EPYC).", "r²SCAN single point of a bulk crystal, in VASP, 2 runs (1 to 4 atoms): 20 to 934 s each on 16 vCPUs (AMD EPYC).", "PBEsol bands of a film, in VASP (9 atoms): 1,069 s on 16 vCPUs (AMD EPYC).", "PBEsol single point of a bulk crystal, in VASP, 2 runs (1 to 4 atoms): 5 to 269 s each on 16 vCPUs (AMD EPYC).", "RPBE bands of a film, in VASP (9 atoms): 737 s on 16 vCPUs (Intel Xeon).", "RPBE single point of a bulk crystal, in VASP, 2 runs (1 to 4 atoms): 37 to 318 s each on 16 vCPUs (AMD EPYC).", "PBEsol bands with spin–orbit coupling of a film, in VASP (9 atoms): 2,888 s on 16 vCPUs (AMD EPYC)."]}